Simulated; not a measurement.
{"formula": "SnPO3F", "space_group": "P2_1/c", "property": "point defect", "of": {"defect": "O vacancy", "site": ["O", "4e", 0.2401, 0.5752, 0.9829]}, "method": {"name": "HSE06 supercell at one k-point, with the atoms held where r²SCAN+rVV10 left them after a search in PBEsol, and corrected for its size", "program": "VASP 6.6.1, with our DFT code for the band gap and the permittivities, and pydefect 0.10.1 for the correction", "known_error": "Seven anion vacancies' levels were 0.5 eV from measured ones on average."}, "notes": ["Only the nearest neighbours are listed, so longer bonds may be left out.", "The remaining notes are on the crystal's structure and ground state.", "The gap in r²SCAN+rVV10 is typically 20 to 30% too narrow, by our tests."], "caution": "Some of these results are doubtful; see the notes after them.", "structure": {"cell": {"a": 4.623, "b": 12.443, "c": 6.099, "beta": 98.1}, "sites": [["Sn", "4e", 0.0289, 0.1249, 0.2655], ["P", "4e", 0.4029, 0.6483, 0.8419], ["O", "4e", 0.2132, 0.7302, 0.7071], ["O", "4e", 0.2401, 0.5752, 0.9829], ["O", "4e", 0.3138, 0.1948, 0.5387], ["F", "4e", 0.4998, 0.5718, 0.6614]], "relaxed_in": "r²SCAN+rVV10", "starting_structure": "a calculated one from the Materials Project"}, "values": {"host_band_gap_eV": 4.45, "stable_charges": [2, 0], "further_charges_may_be_stable": true, "transition_levels": [{"charges": "+2/0", "above_valence_band_eV": 1.6, "below_conduction_band_eV": 2.86}]}, "ground_state": {"method": "r²SCAN+rVV10", "program": "our DFT code", "energy_above_hull_meV_per_atom": 0, "magnetic_order": "none"}, "notes_on_the_results": {"notes": ["Charges from +2 to 0 were calculated, in a supercell of 96 atoms whose images lie 10.3 Å apart. There, at one mean-value k-point, away from Γ, VASP relaxed eight defect structures with PBEsol, and then, with r²SCAN+rVV10, the best at each charge that the defect held. A relaxation stops, often at its first step in the second functional, once it is predicted to gain under 4 meV more in the first or 8 meV in the second, and that gain is counted. One that runs out of steps may have up to 50 meV left. The size correction (after Kumagai and Oba) uses a static permittivity of 7.8 to 8.9 by axis. Of two sites it is on the one that is lowest at a charge of +2, by 2.02 eV in PBEsol. Its other charges were started only there, and on another site its levels may differ.", "VASP then ran HSE06 on three of the defect's structures and on the perfect cell, with the atoms held. Those are the states that were stable in r²SCAN or might become so, and the hybrid hasn't tested any other charge. The valence-band top is the perfect cell's highest level, moved by r²SCAN's step from its k-point to the true top, and the gap of 4.5 eV is HSE06's by our DFT code. These values leave out spin–orbit coupling, which narrows the ground state's gap by 0.02 eV.", "As the Fermi level rises through the gap, the defect's charge goes from +2 to 0. (+2/0) lies 1.60 eV above the valence-band top and 2.86 eV below the conduction-band bottom. It takes more than one electron at once (negative U), and there the charge +1 lies 1.26 eV higher. No negative state was found to be stable in the gap.", "Counting from the valence-band top, the study from r²SCAN+rVV10's energies, in the same gap, has (+2/0) at 1.49 eV.", "At a charge of +2, one P atom nearby moves 1.1 Å away from the site, and then has 3 O at 1.48 to 1.63 Å and 1 F at 1.54 Å. At a charge of 0, its nearest P (at first 1.52 Å away) moves about 0.2 Å inwards.", "At a charge of 0 at least one starting structure didn't settle, or rearranged the whole cell, and is left out. It didn't settle on every site, so a lower one may have been missed. No run was made at a negative charge, since the search stops where PBEsol shows no level of the defect's own for more electrons, so such a state isn't ruled out.", "The study in r²SCAN has these doubts, which the hybrid hasn't tested. With the Fermi level at the conduction-band bottom, F on O's site and a distant vacancy of F together cost 2.1 eV less, so there this vacancy may turn into such a pair.", "HSE06 often makes so wide a gap too narrow, by a few tenths of an eV or, in the widest, by over 2 eV, so levels may lie further from one edge or both than is given, and one just inside the true gap may be missed."]}, "run_times": {"this_property": ["Our DFT code, r²SCAN single point (24 atoms, 24 k-points): 14 s on 4 vCPUs (AMD EPYC).", "Our DFT code, r²SCAN single point (24 atoms, 112 k-points): 11 s on 16 vCPUs (AMD EPYC).", "Our DFT code, r²SCAN single point with band energies, 3 runs (24 atoms): from 7 s (24 k-points, bands at 24 k-points) to 13 s (56 k-points, bands at 4 k-points) on 16 vCPUs (AMD EPYC), summing to 33 s.", "Our DFT code, HSE06 single point with band energies (24 atoms, 18 k-points, bands at 1 k-point): 2.1 min on 16 vCPUs (AMD EPYC).", "Our DFT code, r²SCAN DFPT Γ-point phonons, permittivity and Born charges with their ground state (24 atoms, 24 k-points, further k-points of its own for the field's response): 65 s on 16 vCPUs (AMD EPYC).", "pydefect, finite-size charge corrections, 10 runs: 2 to 3 s each on 4 vCPUs, summing to 23 s.", "Its runs, timed or not, include those on the perfect crystal, and the semilocal search for the defect's structures."]}}